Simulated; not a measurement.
{"formula": "Ba2YAlSe5", "space_group": "P-1", "property": "point defect", "of": {"defect": "Al on Y's site"}, "method": {"name": "HSE06 supercell at one k-point, with the atoms held where r²SCAN+rVV10 left them after a search in PBEsol, and corrected for its size", "program": "VASP 6.6.1, with our DFT code for the band gap and the permittivities, and pydefect 0.10.1 for the correction", "known_error": "This sort of defect wasn't checked systematically, but donors' levels deeper than 0.1 eV were 0.3 eV from measured ones on average, and anion vacancies' 0.5 eV; it binds localised holes less deeply than our study in r²SCAN, by up to 2 eV in the widest gaps."}, "notes": ["Charges from +4 to −2 were calculated, in a supercell of 54 atoms whose images lie 10.6 Å apart. There, at one mean-value k-point, away from Γ, VASP relaxed 25 defect structures with PBEsol, and then, with r²SCAN+rVV10, the best at each charge that the defect held. A relaxation stops, often at its first step in the second functional, once it is predicted to gain under 4 meV more in the first or 8 meV in the second, and that gain is counted. One that runs out of steps may have up to 50 meV left. The size correction (after Kumagai and Oba) uses a static permittivity of 11.5 to 12.5 by axis.", "An electron that might trap itself beside it wasn't sought.", "The remaining notes are on the crystal's structure and ground state.", "The gap in r²SCAN+rVV10 is typically 20 to 30% too narrow, by our tests."], "caution": "Some of these results are doubtful; see the notes after them.", "structure": {"cell": {"a": 7.293, "b": 8.683, "c": 9.424, "alpha": 103.57, "beta": 102.9, "gamma": 107.46}, "sites": [["Ba", "2i", 0.1308, 0.4759, 0.2893], ["Ba", "2i", 0.1627, 0.991, 0.2951], ["Y", "2i", 0.4977, 0.2295, 0.998], ["Al", "2i", 0.3044, 0.3717, 0.6899], ["Se", "2i", 0.008, 0.7582, 0.5057], ["Se", "2i", 0.2037, 0.9108, 0.9453], ["Se", "2i", 0.2117, 0.4076, 0.9252], ["Se", "2i", 0.4815, 0.6499, 0.6876], ["Se", "2i", 0.488, 0.1866, 0.6852]], "relaxed_in": "r²SCAN+rVV10", "starting_structure": "a guess, made by putting other elements into another crystal's structure, and relaxing or resizing it with learned potentials"}, "values": {"stable_charges": null, "transition_levels": null}, "ground_state": {"method": "r²SCAN+rVV10", "program": "our DFT code", "energy_above_hull_meV_per_atom": 0, "magnetic_order": "none"}, "notes_on_the_results": {"notes": ["VASP then ran HSE06 on four of the defect's structures and on the perfect cell, with the atoms held. Those are the states that were stable in r²SCAN or might become so, and the hybrid hasn't tested any other charge. The valence-band top is the perfect cell's highest level, moved by r²SCAN's step from its k-point to the true top, and the gap of 2.5 eV is HSE06's by our DFT code.", "Its levels in HSE06 aren't settled, since the study in r²SCAN, with self-interaction taken out, traps a hole on it, and the hybrid binds it less than that study does, and by under 0.6 eV if at all, on a structure from that study.", "Counting from the valence-band top, the study from r²SCAN+rVV10's energies, in the same gap, has (+1/0) at 0.31 eV. That study's energy at a charge of +1 isn't plain r²SCAN's, whose self-interaction tends to spread a carrier. The trapped hole's energy is taken from its orbital, as calculated in the same structure without that carrier.", "These further numbers aren't settled. By HSE06's own states, at +2, +1, 0 and −1, the metastable (+1/0) lies 0.05 eV above the valence-band top, and (+2/0) lies 0.07 eV above the valence-band top."]}, "run_times": {"this_property": ["Our DFT code, r²SCAN single point (18 atoms, 24 k-points): 19 s on 4 vCPUs (AMD EPYC).", "Our DFT code, r²SCAN single point (18 atoms, 80 k-points): 17 s on 16 vCPUs (AMD EPYC).", "Our DFT code, r²SCAN single point with band energies, 3 runs (18 atoms, 24 k-points): from 10 s (bands at 14 k-points) to 22 s (bands at 93 k-points) on 16 vCPUs (AMD EPYC), summing to 44 s.", "Our DFT code, HSE06 single point with band energies (18 atoms, 24 k-points, bands at 1 k-point): 3.9 min on 32 vCPUs (Intel Xeon).", "Our DFT code, r²SCAN single point with band energies (18 atoms, 36 k-points, bands at 4 k-points): 8 s on 16 vCPUs (AMD EPYC).", "Our DFT code, r²SCAN DFPT Γ-point phonons, permittivity and Born charges with their ground state (18 atoms, 36 k-points, further k-points of its own for the field's response): 94 s on 16 vCPUs (AMD EPYC).", "pydefect, finite-size charge corrections, 34 runs: 2 to 4 s each on 4 vCPUs, summing to 91 s.", "Its runs, timed or not, include those on the perfect crystal, and the semilocal search for the defect's structures."]}}